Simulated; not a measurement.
{"formula": "BaSrLaWO6", "space_group": "P-1", "property": "a calculation that gave no result", "of": {"calculation": "the phonons' Boltzmann equation", "settings": {"functional": "r2SCAN+U", "temperature": 300, "grain": 100}}, "method": {"name": "the phonons' Boltzmann equation, for the crystal as relaxed in r²SCAN+U (U = 3 eV on W)", "program": "dft"}, "notes": ["The remaining notes are on the crystal's structure and ground state.", "The gap in r²SCAN+U may be too narrow, but a U on Mo or W can also open a gap in a crystal that is really a metal.", "The magnetic orders were compared without spin–orbit coupling, which is strong on W, and can change which is lowest.", "r²SCAN+U can choose the wrong magnetic order, or give one to a crystal that really has none.", "A U can give moments to a compound with one d electron that really has none, as it does the metal SrVO₃, and VO₂, whose ions really pair."], "caution": "Some of these results are doubtful; see the notes after them.", "structure": {"cell": {"a": 5.998, "b": 6.035, "c": 8.593, "alpha": 90.15, "beta": 89.69, "gamma": 89.9}, "sites": [["Ba", "2i", 0.0035, 0.528, 0.7523], ["Sr", "2i", 0.4968, 0.0356, 0.7474], ["La", "1a", 0, 0, 0], ["La", "1h", 0.5, 0.5, 0.5], ["W", "1b", 0, 0, 0.5], ["W", "1e", 0.5, 0.5, 0], ["O", "2i", 0.0833, 0.0021, 0.2705], ["O", "2i", 0.1787, 0.2607, 0.5322], ["O", "2i", 0.2283, 0.3102, 0.9703], ["O", "2i", 0.2748, 0.8159, 0.5455], ["O", "2i", 0.3284, 0.7641, 0.9533], ["O", "2i", 0.4399, 0.5431, 0.2298]], "relaxed_in": "r²SCAN+U (U = 3 eV on W)", "starting_structure": "a calculated one from the Materials Project"}, "ground_state": {"method": "r²SCAN+U", "program": "dft", "energy_above_hull_meV_per_atom": 78, "magnetic_order": "ferromagnetic", "kind_of_order_is_decided_in_this_method": false}, "notes_on_the_results": {"notes": ["Those differ slightly, which adds to the error of any difference between the runs, and can by itself fail a check.", "The conductivity isn't settled, since the fitted force constants miss the cubic forces by 28.0%, where the limit is 25%. That is a failure of the fit, which in a magnet or a metal can come of the electrons changing their state as the atoms move.", "The remaining notes are on the crystal's structure and ground state.", "The lowest calculated mixture of competing phases rests on the fitted energy of W, with which that metal's compounds are usually off by 0.1 eV for each of its atoms, and seldom by over 0.3. Alloys and other metal-rich compounds of W are left out in r²SCAN+U, and one of them might lower the mixture.", "The magnetic order is undecided, since the lowest states are too close to rank with confidence.", "The gap depends on the order: in r²SCAN+U and on the same k-points, another state, with opposed spins and no net moment, has a gap that is 0.19 eV wider."]}, "run_times": {"this_calculation": ["Drawing of randomly displaced supercells: 3 s on 4 vCPUs (AMD EPYC).", "r²SCAN+U single point, 145 runs (spin-polarised): from 19 s (60 atoms, 2×2×2 k-mesh) to 33 min (100 atoms, 2×2×2 k-mesh) on 16 vCPUs, summing to 5.7 h.", "r²SCAN+U single point (100 atoms, 6 k-points, spin-polarised): 10 min on 16 vCPUs (Intel Xeon).", "PBEsol+U single point (20 atoms, 36 k-points, spin-polarised): 45 s on 4 vCPUs (Intel Xeon).", "PBEsol+U search for the lowest filling of the orbitals, 2 runs (20 atoms, 8 k-points, spin-polarised, light settings): 8 s to 2.2 min each on 4 vCPUs.", "PBEsol+U single point, 4 runs (20 atoms, spin-polarised): from 9 s (18 k-points, light settings) to 83 s (120 k-points) on 4 vCPUs (Intel Xeon), summing to 2.3 min.", "PBEsol+U relaxation (20 atoms, 36 k-points, spin-polarised, 8 steps): 47 s on 4 vCPUs (AMD EPYC 9R45).", "PBEsol+U single point with band energies, 3 runs (20 atoms, 120 k-points, spin-polarised): from 57 s (bands at 51 k-points) to 2.5 min (bands at 131 k-points) on 4 vCPUs (AMD EPYC), summing to 4.4 min.", "PBEsol+U DFPT permittivity and Born charges with their ground state (20 atoms, 60 k-points, 144-point k-mesh for the field's response in a reduced basis, spin-polarised): 3.7 min on 16 vCPUs (AMD EPYC).", "phono3py, harmonic phonons, after a fit of force constants to given forces (20 atoms, 315 q-points): 6.9 min on 16 vCPUs (AMD EPYC).", "Together these used 97 vCPU-hours."]}}